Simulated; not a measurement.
{"formula": "SrZnFe(PO4)2", "space_group": "P-1", "property": "electric field gradients and quadrupole couplings", "method": {"name": "r²SCAN+U (U = 2.5 eV on Fe)", "program": "dft", "known_error": "In our tests on 74 crystals, none a known magnet or with a U, 83 quadrupole couplings lay typically 10% from the measured ones, but small ones can be far off, and in four salts with nearly degenerate d orbitals Fe's Mössbauer splittings were mostly 1.6 to 3 times too large."}, "notes": ["The gradients are for atoms at rest. Vzz is the tensor's principal value of largest size. A coupling is the size of eQVzz/h, for the isotope's tabulated quadrupole moment Q (Stone, IAEA, INDC(NDS)-0833, 2021). A site's number counts its element's sites in the structure's order.", "The gradients are those of the magnetic state, whose order, uneven filling of the orbitals or slight distortion can give a site a gradient or an asymmetry that the structure's symmetry forbids. Where it makes a site's atoms differ, the largest is given. An NQR line leaves out the hyperfine field of that order, which would split it.", "The remaining notes are on the crystal's structure and ground state.", "In our tests on oxides, the gap in r²SCAN with a U missed measured ones by 0.5 eV on average, and was about as often too wide as too narrow.", "r²SCAN+U can choose the wrong magnetic order, or give one to a crystal that really has none."], "caution": "Some of these results are doubtful; see the notes after them.", "structure": {"cell": {"a": 5.466, "b": 6.814, "c": 9.399, "alpha": 107.44, "beta": 105.84, "gamma": 98.02}, "sites": [["Sr", "2i", 0.1946, 0.2478, 0.4498], ["Zn", "2i", 0.3543, 0.2454, 0.86], ["Fe", "2i", 0.0721, 0.786, 0.9448], ["P", "2i", 0.1655, 0.6913, 0.2721], ["P", "2i", 0.4581, 0.7775, 0.7989], ["O", "2i", 0.0217, 0.3041, 0.8869], ["O", "2i", 0.1027, 0.8475, 0.4034], ["O", "2i", 0.1017, 0.4645, 0.2698], ["O", "2i", 0.262, 0.9244, 0.8094], ["O", "2i", 0.2574, 0.0857, 0.1389], ["O", "2i", 0.389, 0.6315, 0.6298], ["O", "2i", 0.4262, 0.6586, 0.9144], ["O", "2i", 0.4555, 0.7581, 0.286]], "relaxed_in": "r²SCAN+U (U = 2.5 eV on Fe)", "starting_structure": "a calculated one from the Materials Project"}, "values": {"sites": {"Sr": {"Vzz_1e21_V_per_m2": -7.87, "asymmetry": 0.6, "isotope": "87Sr", "quadrupole_coupling_size_MHz": 58.0, "highest_NQR_line_MHz": 9.39}, "Zn": {"Vzz_1e21_V_per_m2": -5.61, "asymmetry": 0.33, "Vzz_axis": "at 13° to its shortest bond (to O)", "isotope": "67Zn", "quadrupole_coupling_size_MHz": 16.6, "highest_NQR_line_MHz": 4.87}, "Fe": {"Vzz_1e21_V_per_m2": 16.9, "asymmetry": 0.28}, "P1": {"Vzz_1e21_V_per_m2": 2.56, "asymmetry": 0.89}, "P2": {"Vzz_1e21_V_per_m2": -2.97, "asymmetry": 0.31}, "O1": {"Vzz_1e21_V_per_m2": -8.88, "asymmetry": 0.96, "isotope": "17O", "quadrupole_coupling_size_MHz": 5.5, "highest_NQR_line_MHz": 1.46}, "O2": {"Vzz_1e21_V_per_m2": 7.87, "asymmetry": 0.18, "isotope": "17O", "quadrupole_coupling_size_MHz": 4.87, "highest_NQR_line_MHz": 1.45}, "O3": {"Vzz_1e21_V_per_m2": 8.84, "asymmetry": 0.53, "isotope": "17O", "quadrupole_coupling_size_MHz": 5.47, "highest_NQR_line_MHz": 1.56}, "O4": {"Vzz_1e21_V_per_m2": 8.41, "asymmetry": 0.54, "isotope": "17O", "quadrupole_coupling_size_MHz": 5.2, "highest_NQR_line_MHz": 1.49}, "O5": {"Vzz_1e21_V_per_m2": 8.59, "asymmetry": 0.24, "isotope": "17O", "quadrupole_coupling_size_MHz": 5.32, "highest_NQR_line_MHz": 1.58}, "O6": {"Vzz_1e21_V_per_m2": 8.31, "asymmetry": 0.26, "isotope": "17O", "quadrupole_coupling_size_MHz": 5.15, "highest_NQR_line_MHz": 1.52}, "O7": {"Vzz_1e21_V_per_m2": 9.18, "asymmetry": 0.04, "isotope": "17O", "quadrupole_coupling_size_MHz": 5.68, "highest_NQR_line_MHz": 1.7}, "O8": {"Vzz_1e21_V_per_m2": 10.3, "asymmetry": 0.56, "isotope": "17O", "quadrupole_coupling_size_MHz": 6.38, "highest_NQR_line_MHz": 1.81}}}, "ground_state": {"method": "r²SCAN+U", "program": "dft", "energy_above_hull_meV_per_atom": 9, "magnetic_order": "antiferromagnetic"}, "notes_on_the_results": {"notes": ["Where the asymmetry is near 1, Vzz's sign and axis say little.", "The remaining notes are on the crystal's structure and ground state.", "The electrons with a U may settle in several states, and this is the lowest that a search found in this cell."]}, "run_times": {"this_property": ["r²SCAN+U single point with electric field gradients (52 atoms, 80 k-points, spin-polarised): 72 s on 16 vCPUs (AMD EPYC)."]}}